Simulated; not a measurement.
{"material": "amorphous Si₀.₆La₀.₄O₁.₈ on GaN", "family": "amorphous insulators on GaN and silicon carbide", "design": {"channel": "GaN", "host": "Si", "guest": "La", "share": 0.4, "nitrogen": 0}, "what": "one periodic stack of amorphous Si₀.₆La₀.₄O₁.₈ and GaN(0001), with two interfaces", "formula": "Ga120La16H18N120O81Si24", "method": "Quenched from the melt with the learned potential PET-MAD, and partly relaxed in r²SCAN with the channel's inner planes held. The barriers use this stack's line-up, HSE06 edges for the channel, and dielectric-dependent PBE0 edges for the vibrating glass. The channel is two mirrored halves, whose backs are capped with hydrogen and face each other across a gap.", "check_against_measurements": {"summary": "Barriers for holes were compared with 18 photoemission values from three groups, mostly of simple oxides on GaN. A change of insulator within one group's values was 0.63 eV off, against 1.03 eV for predicting no change, but among the metal oxides alone it was hardly better than predicting no change. Barriers for electrons failed the same check (1.6 eV off, no better than no change), and oxynitrides, the interface's own dipole and the other properties are unchecked.", "properties": {"barrier for holes": {"bar": "missed, with an error in a change of 0.63 eV, where 0.5 was allowed and predicting no change gives 1.03", "least_change_taken_as_resolved": "0.65 eV"}}, "failed": {"barrier for electrons": "an error in a change of 1.63 eV, against a bar of 0.50 and 1.60 for predicting no change"}}, "known_limit": "Against 12 measured cases on GaN and SiC, ten of this method's conduction edges were within about 0.8 eV, as often high as low. MgO's was about 3 eV too low, and that of an oxide of Al and Ti 1.5 eV too high. So a change in the barrier for electrons between insulators was no better than predicting none.", "caveats": ["By our own rule, a cell is partly crystallised if its cations' strongest Bragg peak is over half a perfect crystal's. Glassy ones have 0.15 to 0.4 of it, and some lie between.", "The hybrid's gaps of these glasses can miss those of real films by about 2 eV either way. Silica's is 9.9 eV against a measured 8.9 (Afanas'ev and Stesmans, 2000), and MgO's barriers on GaN are 2.3 eV for holes and 0.1 for electrons, against a measured 1.2 and 2.8 (Supardan and colleagues, 2019)."], "against_photoemission": "This very pair wasn't compared. In the check's SiO₂ on GaN, the barrier for holes is within 0.1 eV of the median of 2 series of measurements (whose values span 1.2 eV). This design may miss by another amount.", "quench_ps": 13.8, "partly_crystallised": false, "strongest_bragg_peak_of_the_cations": 0.255, "barriers_ev": {"electrons": 3.058, "holes": 1.142}, "r2scan_gap_at_one_k_point_ev": 1.924, "largest_force_left_ev_angstrom": 0.081, "structure_from_learned_potential": {"lattice_angstrom": [[9.567, 5.524, 0.0], [-9.567, 5.524, 0.0], [0.0, 0.0, 47.403]], "sites_fractional": [["Ga", 0.9955, 0.4925, 0.592], ["Ga", 0.1649, 0.8345, 0.5939], ["Ga", 0.9963, 0.9974, 0.5903], ["Ga", 0.1662, 0.3303, 0.5933], ["Ga", 0.3258, 0.6632, 0.5936], ["Ga", 0.3322, 0.165, 0.5878], ["Ga", 0.4955, 0.4984, 0.5914], ["Ga", 0.663, 0.8296, 0.5913], ["Ga", 0.4948, 0.996, 0.5906], ["Ga", 0.6636, 0.3309, 0.5921], ["Ga", 0.8324, 0.6639, 0.5903], ["Ga", 0.826, 0.1633, 0.5924], ["N", 0.1613, 0.6659, 0.5793], ["N", 0.3295, 0.996, 0.5777], ["N", 0.1622, 0.1637, 0.5778], ["N", 0.3278, 0.4979, 0.5786], ["N", 0.4963, 0.8293, 0.579], ["N", 0.5003, 0.3346, 0.5776], ["N", 0.6631, 0.6629, 0.5783], ["N", 0.8283, 0.9984, 0.5784], ["N", 0.6629, 0.1639, 0.5777], ["N", 0.8294, 0.4965, 0.5784], ["N", 0.9997, 0.8325, 0.578], ["N", 0.9977, 0.3249, 0.5793], ["Ga", 0.1662, 0.6669, 0.5379], ["Ga", 0.3324, 0.9984, 0.5366], ["Ga", 0.1655, 0.1668, 0.5366], ["Ga", 0.3322, 0.4998, 0.5374], ["Ga", 0.4993, 0.8323, 0.5373], ["Ga", 0.5013, 0.3345, 0.5366], ["Ga", 0.6661, 0.666, 0.5369], ["Ga", 0.8324, 0.0002, 0.537], ["Ga", 0.6666, 0.1666, 0.5369], ["Ga", 0.8329, 0.4993, 0.5371], ["Ga", 0.0009, 0.8333, 0.5369], ["Ga", 0.0, 0.332, 0.5376], ["N", 0.0, 0.5, 0.5236], ["N", 0.1667, 0.8333, 0.5236], ["N", 0.0, 0.0, 0.5236], ["N", 0.1667, 0.3333, 0.5236], ["N", 0.3333, 0.6667, 0.5236], ["N", 0.3333, 0.1667, 0.5236], ["N", 0.5, 0.5, 0.5236], ["N", 0.6667, 0.8333, 0.5236], ["N", 0.5, 0.0, 0.5236], ["N", 0.6667, 0.3333, 0.5236], ["N", 0.8333, 0.6667, 0.5236], ["N", 0.8333, 0.1667, 0.5236], ["Ga", 0.0, 0.5, 0.4823], ["Ga", 0.1667, 0.8333, 0.4823], ["Ga", 0.0, 0.0, 0.4823], ["Ga", 0.1667, 0.3333, 0.4823], ["Ga", 0.3333, 0.6667, 0.4823], ["Ga", 0.3333, 0.1667, 0.4823], ["Ga", 0.5, 0.5, 0.4823], ["Ga", 0.6667, 0.8333, 0.4823], ["Ga", 0.5, 0.0, 0.4823], ["Ga", 0.6667, 0.3333, 0.4823], ["Ga", 0.8333, 0.6667, 0.4823], ["Ga", 0.8333, 0.1667, 0.4823], ["N", 0.1667, 0.6667, 0.4688], ["N", 0.3333, 1.0, 0.4688], ["N", 0.1667, 0.1667, 0.4688], ["N", 0.3333, 0.5, 0.4688], ["N", 0.5, 0.8333, 0.4688], ["N", 0.5, 0.3333, 0.4688], ["N", 0.6667, 0.6667, 0.4688], ["N", 0.8333, 1.0, 0.4688], ["N", 0.6667, 0.1667, 0.4688], ["N", 0.8333, 0.5, 0.4688], ["N", 0.0, 0.8333, 0.4688], ["N", 1.0, 0.3333, 0.4688], ["Ga", 0.1667, 0.6667, 0.4275], ["Ga", 0.3333, 1.0, 0.4275], ["Ga", 0.1667, 0.1667, 0.4275], ["Ga", 0.3333, 0.5, 0.4275], ["Ga", 0.5, 0.8333, 0.4275], ["Ga", 0.5, 0.3333, 0.4275], ["Ga", 0.6667, 0.6667, 0.4275], ["Ga", 0.8333, 1.0, 0.4275], ["Ga", 0.6667, 0.1667, 0.4275], ["Ga", 0.8333, 0.5, 0.4275], ["Ga", 0.0, 0.8333, 0.4275], ["Ga", 1.0, 0.3333, 0.4275], ["N", 0.0, 0.5, 0.414], ["N", 0.1667, 0.8333, 0.414], ["N", 0.0, 0.0, 0.414], ["N", 0.1667, 0.3333, 0.414], ["N", 0.3333, 0.6667, 0.414], ["N", 0.3333, 0.1667, 0.414], ["N", 0.5, 0.5, 0.414], ["N", 0.6667, 0.8333, 0.414], ["N", 0.5, 0.0, 0.414], ["N", 0.6667, 0.3333, 0.414], ["N", 0.8333, 0.6667, 0.414], ["N", 0.8333, 0.1667, 0.414], ["Ga", 0.0, 0.5, 0.3727], ["Ga", 0.1667, 0.8333, 0.3727], ["Ga", 0.0, 0.0, 0.3727], ["Ga", 0.1667, 0.3333, 0.3727], ["Ga", 0.3333, 0.6667, 0.3727], ["Ga", 0.3333, 0.1667, 0.3727], ["Ga", 0.5, 0.5, 0.3727], ["Ga", 0.6667, 0.8333, 0.3727], ["Ga", 0.5, 0.0, 0.3727], ["Ga", 0.6667, 0.3333, 0.3727], ["Ga", 0.8333, 0.6667, 0.3727], ["Ga", 0.8333, 0.1667, 0.3727], ["N", 0.1667, 0.6667, 0.3592], ["N", 0.3333, 1.0, 0.3592], ["N", 0.1667, 0.1667, 0.3592], ["N", 0.3333, 0.5, 0.3592], ["N", 0.5, 0.8333, 0.3592], ["N", 0.5, 0.3333, 0.3592], ["N", 0.6667, 0.6667, 0.3592], ["N", 0.8333, 1.0, 0.3592], ["N", 0.6667, 0.1667, 0.3592], ["N", 0.8333, 0.5, 0.3592], ["N", 0.0, 0.8333, 0.3592], ["N", 1.0, 0.3333, 0.3592], ["H", 0.3333, 1.0, 0.3377], ["H", 0.1667, 0.1667, 0.3377], ["H", 0.3333, 0.5, 0.3377], ["H", 0.5, 0.8333, 0.3377], ["H", 0.6667, 0.6667, 0.3377], ["H", 0.6667, 0.1667, 0.3377], ["H", 0.8333, 0.5, 0.3377], ["H", 0.0, 0.8333, 0.3377], ["H", 1.0, 0.3333, 0.3377], ["Ga", 0.0013, 0.499, 0.9999], ["Ga", 0.1703, 0.8344, 0.0043], ["Ga", 0.004, 0.0033, 0.0029], ["Ga", 0.1771, 0.3355, 0.9996], ["Ga", 0.3318, 0.666, 0.9984], ["Ga", 0.3364, 0.1656, 0.0029], ["Ga", 0.5062, 0.4984, 0.0], ["Ga", 0.6677, 0.8309, 0.9983], ["Ga", 0.4998, 0.996, 0.0022], ["Ga", 0.668, 0.33, 0.9987], ["Ga", 0.8396, 0.6686, 0.0022], ["Ga", 0.8381, 0.1668, 0.0013], ["N", 0.1658, 0.6649, 0.0137], ["N", 0.335, 0.9986, 0.0164], ["N", 0.1704, 0.1689, 0.0146], ["N", 0.3403, 0.5033, 0.0127], ["N", 0.5006, 0.828, 0.013], ["N", 0.5055, 0.3327, 0.0139], ["N", 0.6704, 0.6662, 0.0129], ["N", 0.8332, 0.9979, 0.0133], ["N", 0.6687, 0.1648, 0.0134], ["N", 0.833, 0.498, 0.0136], ["N", 0.0036, 0.8358, 0.0154], ["N", 0.0088, 0.3346, 0.0133], ["Ga", 0.1667, 0.6656, 0.055], ["Ga", 0.3338, 0.0001, 0.0564], ["Ga", 0.1673, 0.1676, 0.0555], ["Ga", 0.3343, 0.5007, 0.0543], ["Ga", 0.4999, 0.8318, 0.0544], ["Ga", 0.5017, 0.3338, 0.055], ["Ga", 0.6667, 0.6668, 0.0545], ["Ga", 0.8323, 0.9993, 0.0549], ["Ga", 0.6668, 0.167, 0.0548], ["Ga", 0.833, 0.4991, 0.0547], ["Ga", 0.0003, 0.8336, 0.0561], ["Ga", 0.0019, 0.3339, 0.0546], ["N", 0.0, 0.5, 0.0683], ["N", 0.1667, 0.8333, 0.0683], ["N", 0.0, 0.0, 0.0683], ["N", 0.1667, 0.3333, 0.0683], ["N", 0.3333, 0.6667, 0.0683], ["N", 0.3333, 0.1667, 0.0683], ["N", 0.5, 0.5, 0.0683], ["N", 0.6667, 0.8333, 0.0683], ["N", 0.5, 0.0, 0.0683], ["N", 0.6667, 0.3333, 0.0683], ["N", 0.8333, 0.6667, 0.0683], ["N", 0.8333, 0.1667, 0.0683], ["Ga", 0.0, 0.5, 0.1096], ["Ga", 0.1667, 0.8333, 0.1096], ["Ga", 0.0, 0.0, 0.1096], ["Ga", 0.1667, 0.3333, 0.1096], ["Ga", 0.3333, 0.6667, 0.1096], ["Ga", 0.3333, 0.1667, 0.1096], ["Ga", 0.5, 0.5, 0.1096], ["Ga", 0.6667, 0.8333, 0.1096], ["Ga", 0.5, 0.0, 0.1096], ["Ga", 0.6667, 0.3333, 0.1096], ["Ga", 0.8333, 0.6667, 0.1096], ["Ga", 0.8333, 0.1667, 0.1096], ["N", 0.1667, 0.6667, 0.1231], ["N", 0.3333, 1.0, 0.1231], ["N", 0.1667, 0.1667, 0.1231], ["N", 0.3333, 0.5, 0.1231], ["N", 0.5, 0.8333, 0.1231], ["N", 0.5, 0.3333, 0.1231], ["N", 0.6667, 0.6667, 0.1231], ["N", 0.8333, 1.0, 0.1231], ["N", 0.6667, 0.1667, 0.1231], ["N", 0.8333, 0.5, 0.1231], ["N", 0.0, 0.8333, 0.1231], ["N", 1.0, 0.3333, 0.1231], ["Ga", 0.1667, 0.6667, 0.1644], ["Ga", 0.3333, 1.0, 0.1644], ["Ga", 0.1667, 0.1667, 0.1644], ["Ga", 0.3333, 0.5, 0.1644], ["Ga", 0.5, 0.8333, 0.1644], ["Ga", 0.5, 0.3333, 0.1644], ["Ga", 0.6667, 0.6667, 0.1644], ["Ga", 0.8333, 1.0, 0.1644], ["Ga", 0.6667, 0.1667, 0.1644], ["Ga", 0.8333, 0.5, 0.1644], ["Ga", 0.0, 0.8333, 0.1644], ["Ga", 1.0, 0.3333, 0.1644], ["N", 0.0, 0.5, 0.1779], ["N", 0.1667, 0.8333, 0.1779], ["N", 0.0, 0.0, 0.1779], ["N", 0.1667, 0.3333, 0.1779], ["N", 0.3333, 0.6667, 0.1779], ["N", 0.3333, 0.1667, 0.1779], ["N", 0.5, 0.5, 0.1779], ["N", 0.6667, 0.8333, 0.1779], ["N", 0.5, 0.0, 0.1779], ["N", 0.6667, 0.3333, 0.1779], ["N", 0.8333, 0.6667, 0.1779], ["N", 0.8333, 0.1667, 0.1779], ["Ga", 0.0, 0.5, 0.2192], ["Ga", 0.1667, 0.8333, 0.2192], ["Ga", 0.0, 0.0, 0.2192], ["Ga", 0.1667, 0.3333, 0.2192], ["Ga", 0.3333, 0.6667, 0.2192], ["Ga", 0.3333, 0.1667, 0.2192], ["Ga", 0.5, 0.5, 0.2192], ["Ga", 0.6667, 0.8333, 0.2192], ["Ga", 0.5, 0.0, 0.2192], ["Ga", 0.6667, 0.3333, 0.2192], ["Ga", 0.8333, 0.6667, 0.2192], ["Ga", 0.8333, 0.1667, 0.2192], ["N", 0.1667, 0.6667, 0.2327], ["N", 0.3333, 1.0, 0.2327], ["N", 0.1667, 0.1667, 0.2327], ["N", 0.3333, 0.5, 0.2327], ["N", 0.5, 0.8333, 0.2327], ["N", 0.5, 0.3333, 0.2327], ["N", 0.6667, 0.6667, 0.2327], ["N", 0.8333, 1.0, 0.2327], ["N", 0.6667, 0.1667, 0.2327], ["N", 0.8333, 0.5, 0.2327], ["N", 0.0, 0.8333, 0.2327], ["N", 1.0, 0.3333, 0.2327], ["H", 0.3333, 1.0, 0.2542], ["H", 0.1667, 0.1667, 0.2542], ["H", 0.3333, 0.5, 0.2542], ["H", 0.5, 0.8333, 0.2542], ["H", 0.6667, 0.6667, 0.2542], ["H", 0.6667, 0.1667, 0.2542], ["H", 0.8333, 0.5, 0.2542], ["H", 0.0, 0.8333, 0.2542], ["H", 1.0, 0.3333, 0.2542], ["Si", 0.8075, 0.9274, 0.8026], ["Si", 0.7826, 0.6884, 0.6944], ["La", 0.4588, 0.8589, 0.8178], ["O", 0.3461, 0.1438, 0.9652], ["O", 0.0164, 0.9946, 0.9636], ["La", 0.0337, 0.6304, 0.6574], ["Si", 0.3383, 0.0045, 0.8865], ["O", 0.6955, 0.3234, 0.959], ["La", 0.4707, 0.6952, 0.6644], ["O", 0.1134, 0.4555, 0.9194], ["O", 0.465, 0.4758, 0.6305], ["O", 0.9587, 0.9518, 0.8154], ["O", 0.2391, 0.2504, 0.733], ["O", 0.5182, 0.7699, 0.7714], ["Si", 0.4546, 0.1708, 0.7996], ["O", 0.8553, 0.3097, 0.9158], ["O", 0.1897, 0.3057, 0.6329], ["O", 0.3373, 0.1849, 0.6265], ["O", 0.2973, 0.0894, 0.7827], ["O", 0.8403, 0.8332, 0.6746], ["O", 0.2694, 0.6367, 0.9619], ["Si", 0.6881, 0.2668, 0.7505], ["O", 0.905, 0.7781, 0.8689], ["O", 0.14, 0.8846, 0.8255], ["O", 0.8086, 0.7422, 0.7273], ["O", 0.8241, 0.0496, 0.7819], ["O", 0.3264, 0.67, 0.6317], ["O", 0.5092, 0.4653, 0.9612], ["O", 0.5834, 0.2268, 0.7778], ["O", 0.6667, 0.389, 0.7357], ["O", 0.2397, 0.6798, 0.8307], ["Si", 0.8325, 0.8244, 0.6402], ["Si", 0.6249, 0.0505, 0.7012], ["O", 0.5062, 0.8847, 0.7034], ["Si", 0.2161, 0.9478, 0.7637], ["O", 0.3877, 0.1609, 0.8755], ["Si", 0.2626, 0.5883, 0.93], ["Si", 0.1728, 0.4889, 0.7013], ["O", 0.3532, 0.2947, 0.9178], ["La", 0.0502, 0.6654, 0.8511], ["O", 0.6834, 0.8123, 0.6308], ["Si", 0.4419, 0.8056, 0.8905], ["O", 0.9448, 0.5668, 0.9003], ["O", 0.9601, 0.9763, 0.6295], ["O", 0.1258, 0.0683, 0.6874], ["La", 0.4637, 0.4056, 0.7169], ["O", 0.1746, 0.8595, 0.6333], ["La", 0.2525, 0.4803, 0.8342], ["O", 0.3743, 0.5352, 0.9258], ["O", 0.2919, 0.7071, 0.9062], ["O", 0.132, 0.48, 0.7346], ["La", 0.7419, 0.5504, 0.9227], ["O", 0.8448, 0.3175, 0.7602], ["O", 0.0018, 0.8483, 0.9194], ["La", 0.2037, 0.1411, 0.8324], ["La", 0.6582, 0.6868, 0.8552], ["La", 0.0236, 0.1674, 0.9237], ["O", 0.774, 0.0587, 0.698], ["La", 0.0453, 0.2811, 0.7645], ["O", 0.2932, 0.8591, 0.7672], ["Si", 0.6844, 0.8439, 0.927], ["O", 0.8648, 0.6079, 0.6889], ["O", 0.4267, 0.9326, 0.8753], ["O", 0.3022, 0.5305, 0.7793], ["O", 0.782, 0.1421, 0.6328], ["O", 0.1221, 0.2732, 0.8107], ["La", 0.7496, 0.9098, 0.7401], ["Si", 0.0036, 0.8339, 0.8066], ["Si", 0.0283, 0.9014, 0.8866], ["O", 0.6195, 0.1229, 0.7309], ["O", 0.2198, 0.3262, 0.961], ["Si", 0.8388, 0.3217, 0.9503], ["O", 0.9897, 0.06, 0.7353], ["Si", 0.4151, 0.3191, 0.885], ["O", 0.684, 0.7141, 0.9101], ["O", 0.6536, 0.2968, 0.6304], ["O", 0.0705, 0.062, 0.8834], ["Si", 0.9861, 0.4458, 0.8989], ["O", 0.3456, 0.0098, 0.92], ["O", 0.9624, 0.4696, 0.9622], ["O", 0.0288, 0.4353, 0.8671], ["O", 0.434, 0.2817, 0.8174], ["O", 0.3369, 0.5226, 0.7008], ["O", 0.4465, 0.9636, 0.9654], ["O", 0.9776, 0.4629, 0.6292], ["O", 0.1703, 0.8712, 0.9629], ["Si", 0.3437, 0.3242, 0.6416], ["O", 0.8881, 0.7072, 0.9637], ["Si", 0.472, 0.6072, 0.7821], ["O", 0.6629, 0.8117, 0.9604], ["La", 0.9723, 0.1486, 0.6661], ["O", 0.2017, 0.6454, 0.6919], ["O", 0.701, 0.8908, 0.8288], ["Si", 0.0162, 0.8556, 0.9526], ["O", 0.4998, 0.0163, 0.6299], ["O", 0.8268, 0.9856, 0.9197], ["O", 0.4726, 0.7266, 0.8656], ["O", 0.5438, 0.5429, 0.7617], ["O", 0.3137, 0.3473, 0.8652], ["La", 0.3073, 0.0361, 0.6629], ["Si", 0.3382, 0.0051, 0.9532], ["O", 0.5584, 0.8653, 0.9146], ["Si", 0.3668, 0.4029, 0.9427], ["O", 0.8483, 0.6943, 0.6294], ["La", 0.7804, 0.596, 0.7647], ["O", 0.5995, 0.1344, 0.6753], ["O", 0.6142, 0.6103, 0.69], ["O", 0.7691, 0.7921, 0.7826], ["O", 0.1743, 0.8956, 0.8793], ["O", 0.8539, 0.1918, 0.9625], ["O", 0.5773, 0.4414, 0.8854], ["O", 0.3718, 0.2909, 0.6733], ["O", 0.0571, 0.3598, 0.6841], ["O", 0.2055, 0.9935, 0.7314], ["La", 0.3231, 0.7107, 0.7402], ["O", 0.5002, 0.6056, 0.816], ["Si", 0.6435, 0.1544, 0.6411], ["Si", 0.1376, 0.0935, 0.7213], ["O", 0.05, 0.8508, 0.7732], ["O", 0.4602, 0.056, 0.8196], ["O", 0.8949, 0.6688, 0.8126]]}, "structure_after_r2scan": {"lattice_angstrom": [[9.567, 5.524, 0.0], [-9.567, 5.524, 0.0], [0.0, 0.0, 47.403]], "sites_fractional": [["Ga", 0.9954, 0.493, 0.5914], ["Ga", 0.1648, 0.8348, 0.594], ["Ga", 0.9968, 0.9988, 0.5907], ["Ga", 0.1677, 0.3314, 0.5931], ["Ga", 0.3274, 0.6636, 0.5937], ["Ga", 0.3327, 0.1649, 0.588], ["Ga", 0.4965, 0.4985, 0.5913], ["Ga", 0.6635, 0.8305, 0.5911], ["Ga", 0.4952, 0.9965, 0.5907], ["Ga", 0.664, 0.3313, 0.5922], ["Ga", 0.8327, 0.6661, 0.5908], ["Ga", 0.8257, 0.1637, 0.5924], ["N", 0.1624, 0.6665, 0.5792], ["N", 0.3299, 0.9963, 0.5777], ["N", 0.163, 0.1642, 0.5778], ["N", 0.329, 0.4985, 0.5784], ["N", 0.497, 0.8301, 0.5788], ["N", 0.5005, 0.3343, 0.5774], ["N", 0.6634, 0.6637, 0.5781], ["N", 0.8289, 0.9993, 0.5783], ["N", 0.6634, 0.1646, 0.5775], ["N", 0.829, 0.4981, 0.5783], ["N", 0.0003, 0.8342, 0.578], ["N", 0.9983, 0.3248, 0.579], ["Ga", 0.1665, 0.6673, 0.538], ["Ga", 0.3324, 0.9984, 0.5368], ["Ga", 0.1654, 0.1668, 0.5368], ["Ga", 0.3323, 0.5, 0.5375], ["Ga", 0.4994, 0.8325, 0.5375], ["Ga", 0.5014, 0.3344, 0.5368], ["Ga", 0.6662, 0.666, 0.5371], ["Ga", 0.8326, 0.0004, 0.5372], ["Ga", 0.6666, 0.1667, 0.537], ["Ga", 0.8325, 0.4997, 0.5373], ["Ga", 0.001, 0.8336, 0.5372], ["Ga", 0.0001, 0.3317, 0.5376], ["N", 0.0, 0.5, 0.5236], ["N", 0.1667, 0.8333, 0.5236], ["N", 0.0, 0.0, 0.5236], ["N", 0.1667, 0.3333, 0.5236], ["N", 0.3333, 0.6667, 0.5236], ["N", 0.3333, 0.1667, 0.5236], ["N", 0.5, 0.5, 0.5236], ["N", 0.6667, 0.8333, 0.5236], ["N", 0.5, 0.0, 0.5236], ["N", 0.6667, 0.3333, 0.5236], ["N", 0.8333, 0.6667, 0.5236], ["N", 0.8333, 0.1667, 0.5236], ["Ga", 0.0, 0.5, 0.4823], ["Ga", 0.1667, 0.8333, 0.4823], ["Ga", 0.0, 0.0, 0.4823], ["Ga", 0.1667, 0.3333, 0.4823], ["Ga", 0.3333, 0.6667, 0.4823], ["Ga", 0.3333, 0.1667, 0.4823], ["Ga", 0.5, 0.5, 0.4823], ["Ga", 0.6667, 0.8333, 0.4823], ["Ga", 0.5, 0.0, 0.4823], ["Ga", 0.6667, 0.3333, 0.4823], ["Ga", 0.8333, 0.6667, 0.4823], ["Ga", 0.8333, 0.1667, 0.4823], ["N", 0.1667, 0.6667, 0.4688], ["N", 0.3333, 1.0, 0.4688], ["N", 0.1667, 0.1667, 0.4688], ["N", 0.3333, 0.5, 0.4688], ["N", 0.5, 0.8333, 0.4688], ["N", 0.5, 0.3333, 0.4688], ["N", 0.6667, 0.6667, 0.4688], ["N", 0.8333, 1.0, 0.4688], ["N", 0.6667, 0.1667, 0.4688], ["N", 0.8333, 0.5, 0.4688], ["N", 0.0, 0.8333, 0.4688], ["N", 1.0, 0.3333, 0.4688], ["Ga", 0.1667, 0.6667, 0.4275], ["Ga", 0.3333, 1.0, 0.4275], ["Ga", 0.1667, 0.1667, 0.4275], ["Ga", 0.3333, 0.5, 0.4275], ["Ga", 0.5, 0.8333, 0.4275], ["Ga", 0.5, 0.3333, 0.4275], ["Ga", 0.6667, 0.6667, 0.4275], ["Ga", 0.8333, 1.0, 0.4275], ["Ga", 0.6667, 0.1667, 0.4275], ["Ga", 0.8333, 0.5, 0.4275], ["Ga", 0.0, 0.8333, 0.4275], ["Ga", 1.0, 0.3333, 0.4275], ["N", 0.0, 0.5, 0.414], ["N", 0.1667, 0.8333, 0.414], ["N", 0.0, 0.0, 0.414], ["N", 0.1667, 0.3333, 0.414], ["N", 0.3333, 0.6667, 0.414], ["N", 0.3333, 0.1667, 0.414], ["N", 0.5, 0.5, 0.414], ["N", 0.6667, 0.8333, 0.414], ["N", 0.5, 0.0, 0.414], ["N", 0.6667, 0.3333, 0.414], ["N", 0.8333, 0.6667, 0.414], ["N", 0.8333, 0.1667, 0.414], ["Ga", 0.0, 0.5, 0.3727], ["Ga", 0.1667, 0.8333, 0.3727], ["Ga", 0.0, 0.0, 0.3727], ["Ga", 0.1667, 0.3333, 0.3727], ["Ga", 0.3333, 0.6667, 0.3727], ["Ga", 0.3333, 0.1667, 0.3727], ["Ga", 0.5, 0.5, 0.3727], ["Ga", 0.6667, 0.8333, 0.3727], ["Ga", 0.5, 0.0, 0.3727], ["Ga", 0.6667, 0.3333, 0.3727], ["Ga", 0.8333, 0.6667, 0.3727], ["Ga", 0.8333, 0.1667, 0.3727], ["N", 0.1667, 0.6667, 0.3592], ["N", 0.3333, 1.0, 0.3592], ["N", 0.1667, 0.1667, 0.3592], ["N", 0.3333, 0.5, 0.3592], ["N", 0.5, 0.8333, 0.3592], ["N", 0.5, 0.3333, 0.3592], ["N", 0.6667, 0.6667, 0.3592], ["N", 0.8333, 1.0, 0.3592], ["N", 0.6667, 0.1667, 0.3592], ["N", 0.8333, 0.5, 0.3592], ["N", 0.0, 0.8333, 0.3592], ["N", 1.0, 0.3333, 0.3592], ["H", 0.3333, 1.0, 0.3377], ["H", 0.1667, 0.1667, 0.3377], ["H", 0.3333, 0.5, 0.3377], ["H", 0.5, 0.8333, 0.3377], ["H", 0.6667, 0.6667, 0.3377], ["H", 0.6667, 0.1667, 0.3377], ["H", 0.8333, 0.5, 0.3377], ["H", 0.0, 0.8333, 0.3377], ["H", 1.0, 0.3333, 0.3377], ["Ga", 0.0016, 0.5016, 0.9996], ["Ga", 0.1703, 0.8371, 0.0037], ["Ga", 0.0044, 0.0067, 0.0025], ["Ga", 0.1767, 0.3386, 0.9993], ["Ga", 0.3319, 0.6692, 0.9981], ["Ga", 0.3366, 0.1688, 0.0027], ["Ga", 0.506, 0.5013, 0.9996], ["Ga", 0.6678, 0.8342, 0.9979], ["Ga", 0.4999, 0.9989, 0.0015], ["Ga", 0.6687, 0.3336, 0.9983], ["Ga", 0.8402, 0.6718, 0.0017], ["Ga", 0.8379, 0.1698, 0.0006], ["N", 0.166, 0.6679, 0.0136], ["N", 0.335, 0.0011, 0.0161], ["N", 0.1709, 0.1722, 0.0145], ["N", 0.3404, 0.5063, 0.0126], ["N", 0.5008, 0.8313, 0.0128], ["N", 0.5061, 0.3359, 0.0137], ["N", 0.6708, 0.6692, 0.0127], ["N", 0.8335, 0.0012, 0.0131], ["N", 0.6688, 0.1678, 0.0131], ["N", 0.8335, 0.5012, 0.0135], ["N", 0.0042, 0.8389, 0.0152], ["N", 0.0086, 0.3369, 0.0132], ["Ga", 0.1666, 0.6661, 0.0548], ["Ga", 0.3338, 0.0003, 0.0562], ["Ga", 0.1673, 0.168, 0.0553], ["Ga", 0.3343, 0.5011, 0.0541], ["Ga", 0.4998, 0.8323, 0.0541], ["Ga", 0.5019, 0.3343, 0.0547], ["Ga", 0.6668, 0.6671, 0.0543], ["Ga", 0.8323, 0.9998, 0.0546], ["Ga", 0.6668, 0.1673, 0.0545], ["Ga", 0.8329, 0.4996, 0.0545], ["Ga", 0.0004, 0.8339, 0.0559], ["Ga", 0.0018, 0.334, 0.0544], ["N", 0.0, 0.5, 0.0683], ["N", 0.1667, 0.8333, 0.0683], ["N", 0.0, 0.0, 0.0683], ["N", 0.1667, 0.3333, 0.0683], ["N", 0.3333, 0.6667, 0.0683], ["N", 0.3333, 0.1667, 0.0683], ["N", 0.5, 0.5, 0.0683], ["N", 0.6667, 0.8333, 0.0683], ["N", 0.5, 0.0, 0.0683], ["N", 0.6667, 0.3333, 0.0683], ["N", 0.8333, 0.6667, 0.0683], ["N", 0.8333, 0.1667, 0.0683], ["Ga", 0.0, 0.5, 0.1096], ["Ga", 0.1667, 0.8333, 0.1096], ["Ga", 0.0, 0.0, 0.1096], ["Ga", 0.1667, 0.3333, 0.1096], ["Ga", 0.3333, 0.6667, 0.1096], ["Ga", 0.3333, 0.1667, 0.1096], ["Ga", 0.5, 0.5, 0.1096], ["Ga", 0.6667, 0.8333, 0.1096], ["Ga", 0.5, 0.0, 0.1096], ["Ga", 0.6667, 0.3333, 0.1096], ["Ga", 0.8333, 0.6667, 0.1096], ["Ga", 0.8333, 0.1667, 0.1096], ["N", 0.1667, 0.6667, 0.1231], ["N", 0.3333, 1.0, 0.1231], ["N", 0.1667, 0.1667, 0.1231], ["N", 0.3333, 0.5, 0.1231], ["N", 0.5, 0.8333, 0.1231], ["N", 0.5, 0.3333, 0.1231], ["N", 0.6667, 0.6667, 0.1231], ["N", 0.8333, 1.0, 0.1231], ["N", 0.6667, 0.1667, 0.1231], ["N", 0.8333, 0.5, 0.1231], ["N", 0.0, 0.8333, 0.1231], ["N", 1.0, 0.3333, 0.1231], ["Ga", 0.1667, 0.6667, 0.1644], ["Ga", 0.3333, 1.0, 0.1644], ["Ga", 0.1667, 0.1667, 0.1644], ["Ga", 0.3333, 0.5, 0.1644], ["Ga", 0.5, 0.8333, 0.1644], ["Ga", 0.5, 0.3333, 0.1644], ["Ga", 0.6667, 0.6667, 0.1644], ["Ga", 0.8333, 1.0, 0.1644], ["Ga", 0.6667, 0.1667, 0.1644], ["Ga", 0.8333, 0.5, 0.1644], ["Ga", 0.0, 0.8333, 0.1644], ["Ga", 1.0, 0.3333, 0.1644], ["N", 0.0, 0.5, 0.1779], ["N", 0.1667, 0.8333, 0.1779], ["N", 0.0, 0.0, 0.1779], ["N", 0.1667, 0.3333, 0.1779], ["N", 0.3333, 0.6667, 0.1779], ["N", 0.3333, 0.1667, 0.1779], ["N", 0.5, 0.5, 0.1779], ["N", 0.6667, 0.8333, 0.1779], ["N", 0.5, 0.0, 0.1779], ["N", 0.6667, 0.3333, 0.1779], ["N", 0.8333, 0.6667, 0.1779], ["N", 0.8333, 0.1667, 0.1779], ["Ga", 0.0, 0.5, 0.2192], ["Ga", 0.1667, 0.8333, 0.2192], ["Ga", 0.0, 0.0, 0.2192], ["Ga", 0.1667, 0.3333, 0.2192], ["Ga", 0.3333, 0.6667, 0.2192], ["Ga", 0.3333, 0.1667, 0.2192], ["Ga", 0.5, 0.5, 0.2192], ["Ga", 0.6667, 0.8333, 0.2192], ["Ga", 0.5, 0.0, 0.2192], ["Ga", 0.6667, 0.3333, 0.2192], ["Ga", 0.8333, 0.6667, 0.2192], ["Ga", 0.8333, 0.1667, 0.2192], ["N", 0.1667, 0.6667, 0.2327], ["N", 0.3333, 1.0, 0.2327], ["N", 0.1667, 0.1667, 0.2327], ["N", 0.3333, 0.5, 0.2327], ["N", 0.5, 0.8333, 0.2327], ["N", 0.5, 0.3333, 0.2327], ["N", 0.6667, 0.6667, 0.2327], ["N", 0.8333, 1.0, 0.2327], ["N", 0.6667, 0.1667, 0.2327], ["N", 0.8333, 0.5, 0.2327], ["N", 0.0, 0.8333, 0.2327], ["N", 1.0, 0.3333, 0.2327], ["H", 0.3333, 1.0, 0.2542], ["H", 0.1667, 0.1667, 0.2542], ["H", 0.3333, 0.5, 0.2542], ["H", 0.5, 0.8333, 0.2542], ["H", 0.6667, 0.6667, 0.2542], ["H", 0.6667, 0.1667, 0.2542], ["H", 0.8333, 0.5, 0.2542], ["H", 0.0, 0.8333, 0.2542], ["H", 1.0, 0.3333, 0.2542], ["Si", 0.8145, 0.9376, 0.802], ["Si", 0.7861, 0.6915, 0.6939], ["La", 0.4701, 0.8747, 0.8171], ["O", 0.343, 0.1492, 0.9649], ["O", 0.0159, 1.0, 0.9634], ["La", 0.0434, 0.6234, 0.6579], ["Si", 0.3363, 0.0156, 0.8863], ["O", 0.6969, 0.3319, 0.9586], ["La", 0.4788, 0.705, 0.6648], ["O", 0.1151, 0.4687, 0.9187], ["O", 0.4683, 0.4744, 0.63], ["O", 0.9692, 0.9676, 0.8136], ["O", 0.2339, 0.2676, 0.7305], ["O", 0.5237, 0.7779, 0.7716], ["Si", 0.4741, 0.1978, 0.7981], ["O", 0.8576, 0.3211, 0.9152], ["O", 0.1933, 0.309, 0.6325], ["O", 0.3359, 0.1833, 0.6266], ["O", 0.3189, 0.1176, 0.7804], ["O", 0.8335, 0.8384, 0.675], ["O", 0.2722, 0.6473, 0.9616], ["Si", 0.6994, 0.2903, 0.7485], ["O", 0.9051, 0.7903, 0.8677], ["O", 0.1555, 0.9081, 0.8241], ["O", 0.8059, 0.7392, 0.727], ["O", 0.8251, 0.0572, 0.7812], ["O", 0.3295, 0.6689, 0.6316], ["O", 0.5068, 0.4715, 0.9608], ["O", 0.603, 0.2809, 0.7762], ["O", 0.6847, 0.4108, 0.7313], ["O", 0.2433, 0.6954, 0.8291], ["Si", 0.8337, 0.832, 0.6407], ["Si", 0.6385, 0.0664, 0.7028], ["O", 0.5364, 0.8966, 0.7063], ["Si", 0.2352, 0.9751, 0.7618], ["O", 0.3869, 0.1718, 0.8752], ["Si", 0.2643, 0.5999, 0.9296], ["Si", 0.1869, 0.5078, 0.7002], ["O", 0.3479, 0.3024, 0.9174], ["La", 0.0559, 0.6815, 0.8496], ["O", 0.6838, 0.8167, 0.6303], ["Si", 0.4432, 0.8202, 0.8902], ["O", 0.9438, 0.5784, 0.9], ["O", 0.9606, 0.9847, 0.6299], ["O", 0.1163, 0.0775, 0.6867], ["La", 0.4676, 0.4114, 0.7166], ["O", 0.1733, 0.8575, 0.6331], ["La", 0.2503, 0.4928, 0.8336], ["O", 0.3743, 0.5445, 0.9254], ["O", 0.2944, 0.7203, 0.9062], ["O", 0.1399, 0.4922, 0.7328], ["La", 0.741, 0.5593, 0.9221], ["O", 0.8539, 0.3353, 0.7586], ["O", 0.0012, 0.856, 0.9188], ["La", 0.2125, 0.1568, 0.8311], ["La", 0.6567, 0.6986, 0.8556], ["La", 0.0248, 0.1775, 0.9227], ["O", 0.7954, 0.0929, 0.6999], ["La", 0.0482, 0.2911, 0.7638], ["O", 0.3116, 0.8859, 0.7647], ["Si", 0.6839, 0.854, 0.9268], ["O", 0.8835, 0.629, 0.6867], ["O", 0.4271, 0.9467, 0.8749], ["O", 0.3031, 0.5421, 0.7792], ["O", 0.7804, 0.1427, 0.6326], ["O", 0.1277, 0.2866, 0.81], ["La", 0.755, 0.9146, 0.7394], ["Si", 0.0208, 0.8552, 0.8044], ["Si", 0.0269, 0.9113, 0.8861], ["O", 0.6199, 0.1403, 0.7311], ["O", 0.2176, 0.3347, 0.9606], ["Si", 0.8397, 0.3291, 0.9498], ["O", 0.9944, 0.0639, 0.7368], ["Si", 0.4133, 0.3292, 0.8849], ["O", 0.6829, 0.7246, 0.9097], ["O", 0.6497, 0.2945, 0.6302], ["O", 0.0686, 0.0717, 0.8833], ["Si", 0.9875, 0.4593, 0.8984], ["O", 0.3411, 0.018, 0.9198], ["O", 0.9647, 0.475, 0.962], ["O", 0.0313, 0.451, 0.8666], ["O", 0.4458, 0.296, 0.8184], ["O", 0.3448, 0.5282, 0.6989], ["O", 0.4473, 0.9724, 0.9647], ["O", 0.9714, 0.4578, 0.628], ["O", 0.1691, 0.8759, 0.9624], ["Si", 0.3463, 0.3249, 0.6416], ["O", 0.8873, 0.7132, 0.9633], ["Si", 0.4724, 0.6144, 0.7824], ["O", 0.66, 0.819, 0.9601], ["La", 0.9781, 0.1738, 0.6653], ["O", 0.2292, 0.6714, 0.6919], ["O", 0.7094, 0.9003, 0.8285], ["Si", 0.0153, 0.8616, 0.952], ["O", 0.4991, 0.0147, 0.6297], ["O", 0.8278, 0.9945, 0.9197], ["O", 0.4736, 0.7424, 0.8651], ["O", 0.5412, 0.5468, 0.762], ["O", 0.3158, 0.3609, 0.8648], ["La", 0.2921, 0.033, 0.664], ["Si", 0.3363, 0.0112, 0.9529], ["O", 0.5613, 0.8801, 0.9141], ["Si", 0.3644, 0.4114, 0.9423], ["O", 0.8502, 0.7032, 0.6292], ["La", 0.7773, 0.5983, 0.766], ["O", 0.6011, 0.1334, 0.6755], ["O", 0.6184, 0.606, 0.6882], ["O", 0.7755, 0.8006, 0.7824], ["O", 0.1733, 0.9073, 0.8785], ["O", 0.8522, 0.1975, 0.9619], ["O", 0.5761, 0.4494, 0.8859], ["O", 0.3716, 0.2901, 0.6732], ["O", 0.0686, 0.3978, 0.6798], ["O", 0.2231, 0.02, 0.7291], ["La", 0.3307, 0.7235, 0.741], ["O", 0.5006, 0.6144, 0.8162], ["Si", 0.6404, 0.1531, 0.6414], ["Si", 0.1386, 0.107, 0.7205], ["O", 0.0703, 0.88, 0.7714], ["O", 0.4933, 0.081, 0.8142], ["O", 0.917, 0.6885, 0.81]]}, "definitions": "The barrier for holes is the channel's valence edge less the insulator's, and that for electrons is the insulator's conduction edge less the channel's. By our own rule, the glass's valence edge passes over one filled level for every 20 anions, which in oxides usually puts it 0.2 to 0.7 eV under the highest, and with nitrogen can put it further. Its conduction edge passes over up to as many empty levels that are spread over fewer than ten atoms.", "run_times": ["r²SCAN and HSE06 on the channel's crystal (4 atoms): 11 s on 16 vCPUs (Intel Xeon).", "melt, quench and vibrations of the glass with PET-MAD, 6 runs (112 atoms): 1,949 to 2,708 s each on 4 vCPUs (AMD EPYC).", "r²SCAN relaxation of the glass in the DFT code, 6 runs (112 atoms): 209 to 543 s each on 16 vCPUs (AMD EPYC).", "levels of the glass in the DFT code, once with HSE06 and twice with dielectric-dependent PBE0, 6 runs (112 atoms): 307 to 638 s each on 16 vCPUs (AMD EPYC).", "melt and quench of the insulator on the channel with PET-MAD, 10 runs (289 atoms): 918 to 1,954 s each on 16 vCPUs (AMD EPYC, Intel Xeon).", "r²SCAN relaxation of the stack in the DFT code, 10 runs (379 atoms): 397 to 1,774 s each on 16 vCPUs (AMD EPYC, Intel Xeon)."]}